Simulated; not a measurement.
{"formula": "La2AgIrO6", "space_group": "R-3", "property": "refractive index and optical absorption", "method": {"name": "r²SCAN by independent particles, moved to HSE06's gap, without excitons, local fields, phonons or spin–orbit coupling", "program": "dft", "known_error": "In our test on PbTe, whose gap spin–orbit coupling nearly closes, this method falsely made it a solar cell of 28% efficiency."}, "notes": ["Spin–orbit coupling, which is left out, may change the gap and this spectrum.", "The onsets share the error of HSE06's gap. In our one test on a magnet of a 4d or 5d metal HSE06's gap was about 2 eV wider than the measured one, and in 44 magnetic insulators of 3d metals it missed by 0.7 eV on average.", "The remaining notes are on the crystal's structure and ground state.", "The ground state's two gaps alone don't show whether spin–orbit coupling has inverted the bands.", "With spin–orbit coupling a gap in r²SCAN is usually too narrow, unless the bands are inverted, so it needn't be nearer the real one than the gap without.", "The magnetic orders were compared without spin–orbit coupling, which is strong on Ir, and can change which is lowest.", "r²SCAN can choose the wrong magnetic order, or give one to a crystal that really has none."], "caution": "Some of these results are doubtful; see the notes after them.", "structure": {"cell": {"a": 6.017, "c": 13.226}, "sites": [["Ag", "3a", 0, 0, 0], ["La", "6c", 0, 0, 0.2594], ["Ir", "3b", 0, 0, 0.5], ["O", "18f", 0.0348, 0.288, 0.5832]], "relaxed_in": "r²SCAN", "starting_structure": "a calculated one from the Alexandria database"}, "values": {"refractive_index_at_long_wavelengths": 2.9, "electronic_permittivity": 8.42, "refractive_index_at_589_nm": 2.18, "refractive_index_at_589_nm_by_polarisation": {"across c": 2.22, "along c": 2.08}, "birefringence_at_long_wavelengths": 0.161, "birefringence_at_589_nm": 0.283, "abbe_number": null, "onset_of_direct_absorption_at_1_per_μm_eV": 1.34, "onset_above_band_gap_eV": 0.07, "onset_of_direct_absorption_at_10_per_μm_eV": 1.47, "direct_absorption_at_589_nm_per_μm": 56, "efficiency_of_an_ideal_solar_cell_0.5_μm_thick_by_direct_absorption_percent": 31.1}, "ground_state": {"method": "r²SCAN", "program": "dft", "energy_above_hull_meV_per_atom": 62, "magnetic_order": "antiferromagnetic"}, "notes_on_the_results": {"notes": ["Spin–orbit coupling takes much of r²SCAN's gap, so this spectrum, which lacks it, may be far from the real one.", "Every transition is moved up by 1.05 eV, which makes the least direct gap 1.34 eV, as in HSE06. The band gap in HSE06 is 1.26 eV, and without phonons nothing is absorbed between the two.", "The transition across r²SCAN's least direct gap is forbidden or nearly so: its Kane energy 2|p|²/m is under 0.01 eV. No transition at that point up to 3.0 eV higher has a mean Kane energy of 1 eV.", "Some polarisation reaches 1 per μm at 1.34 eV, and at 1.51 eV all of them do, a spread of 0.17 eV. By axis, it is first reached at 1.34 eV across c and 1.35 eV along c.", "Up to 8 eV, the mean ε₂, smoothed by 0.1 eV, has peaks of 13 at 2.0 eV, 2.4 at 3.8 eV and 5.5 at 5.0 eV.", "Light of 589 nm lies above the direct gap, so the index there is the real part of a complex one, which we haven't tested and which can change fast with the wavelength. The mean index doesn't rise from 656 nm to 486, where it is 3.68 and 1.31, so it has no Abbe number.", "Sunlight (AM1.5G) offers 37.0 mA/cm² above the band gap of 1.26 eV, of which a film 500 nm thick on a mirror, with no reflection at its front, absorbs 35.0 by direct transitions. With only the radiative loss of a perfect absorber with that gap, a film's efficiency would be 31.1%. That is as uncertain as the absorption near the edge.", "The shift exceeds the gap that it corrects, so the strength of the absorption near the edge is uncertain. Where that absorption is strong, the index is uncertain too, even at long wavelengths. In a magnet one shift for all transitions is crude, and those within an ion's own shell, which colour many such crystals, are missing. If p, d or f levels of Ir form a band edge, spin–orbit coupling mixes them, which can brighten a weak or forbidden transition, though not one that parity forbids, and can shrink the spread between polarisations. r²SCAN misplaces the f levels of La, so the transitions from or to them are unreliable.", "The order of its spins splits polarisations that the given structure makes alike, so the spread of the onsets is unsure, and the birefringence may owe something to that order.", "HSE06 can hold up moments and open a false gap in a compound of a 4d or 5d metal that is really a metal, as many ruthenates and molybdates are.", "The remaining notes are on the crystal's structure and ground state.", "Without a U, the gap in r²SCAN of a compound with moments on an open d shell can be several times too narrow."]}, "run_times": {"this_property": ["HSE06 single point with band energies (20 atoms, 30 k-points, bands at 8 k-points, spin-polarised): 96 s on 16 vCPUs (AMD EPYC).", "r²SCAN single point with independent-particle optics (20 atoms, 200 k-points, 212 bands, k·p interpolation between the k-points, spin-polarised): 2.6 min on 16 vCPUs (AMD EPYC).", "r²SCAN single point with independent-particle optics (20 atoms, 200 k-points, 1 k-point for the optics, 82 empty bands, spin-polarised): 1.8 min on 16 vCPUs (AMD EPYC).", "Together these used 96 vCPU-minutes."]}}